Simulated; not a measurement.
{"material": "amorphous Si₅₃La₃₀Hf₁₇ oxide", "family": "optical oxide films and glasses", "design": {"base": "Si", "second": "La", "second_percent": 30, "third": "Hf", "third_percent": 17, "fourth": null, "fourth_percent": 0}, "nominal_atomic_percent": {"Hf": 5.96, "La": 10.53, "O": 64.91, "Si": 18.6}, "method": "One cell of this glass, which learned potentials quenched from the melt and DFT then relaxed. One cell's values scatter about the glass's. Springs kept the hot anions from pairing. So fast a quench leaves more disorder than a real glass has, and the composition may really crystallise or unmix. VASP then calculated the cells in r²SCAN+rVV10 at one k-point, without spin. A cell counts as relaxed if no force is over 0.15 eV/Å. A learned potential proposes how the ions follow a strain or a field, and directions in which it slides are pinned. That can leave one cell's modulus a fifth too high. The moduli are Voigt's averages, an upper bound. Neighbours are counted within 1.32 times the cation's usual distance to its three nearest anions, and their means are over the cations. The mean bond length averages each kind of bond's median. The formation energy is from the elements' crystals and molecules, whose runs had their own cutoff and k-meshes, with no correction. The electrons' responses are plain r²SCAN's. The spectrum is of independent electrons on a finer mesh, with the empty bands raised by HSE06's shift. Tauc's line is fitted where α is 30,000 to 200,000 per cm, and no gap is given where it ends well below the cells' lowest transitions. The index is at 633 nm, from ε∞ in a finite field, with that spectrum's dispersion.", "check_against_measurements": {"summary": "Against measurements on dense films and bulk glasses of oxides and oxynitrides, this method's mean error, and its root-mean-square error in a change, were: density 1% low and 5% (45 cases); Young's modulus 18% low and 21% (29 cases); index 1% high and 3% (34 cases); dielectric constant κ 3% low and 37% (76 cases); Tauc gap 13% low and 23% (31 cases, and 1 with no value). Over amorphous materials of all sorts, they were 1% high and 2% for 50 bond lengths, and 1% high and 13% for 53 coordination numbers. No formation energy or thermal conductivity was compared.", "properties": {"density": {"bar": "met", "least_change_taken_as_resolved": "12%"}, "Young's modulus": {"bar": "missed, with an error in a change of 21% (23% among films), against a bar of 11% and 64% for predicting no change", "least_change_taken_as_resolved": "26%"}, "refractive index": {"bar": "missed, with an error in a change of 4.1% among films, against a bar of 3.5% and 19% for predicting no change", "least_change_taken_as_resolved": "7%"}, "dielectric constant κ": {"bar": "missed, with an error in a change of 37% (45% among films), against a bar of 15% and 90% for predicting no change", "least_change_taken_as_resolved": "57%"}, "Tauc gap": {"bar": "missed, with an error in a change of 23%, against a bar of 9% and 39% for predicting no change", "least_change_taken_as_resolved": "26%"}, "mean bond length": {"bar": "missed, with an error in a change of 2.7% among films, against a bar of 2% and 22% for predicting no change", "least_change_taken_as_resolved": "4%"}, "mean coordination number": {"bar": "missed, with an error in a change of 13% (15% among films), against a bar of 10% and 69% for predicting no change", "least_change_taken_as_resolved": "17%"}}}, "known_limit": "In the comparison with measurements, five of nine films with much La or Zr had a calculated κ of 1.6 to 1.8 times the measured one, though two of LaLuO₃ had a third too little. So a rise in κ that comes from adding either may not be real.", "atoms_in_the_cell": {"Hf": 6, "La": 10, "O": 63, "Si": 18}, "density_g_per_cm3": 4.794, "youngs_modulus_gpa": 75.618, "mean_coordination": 5.235, "mean_bond_length_angstrom": 2.074, "formation_energy_ev_per_atom": -3.339, "static_dielectric_constant": 11.968, "refractive_index": 1.764, "tauc_gap_ev": 6.128, "bulk_modulus_gpa": 55.491, "shear_modulus_gpa": 29.703, "electronic_dielectric_constant": 3.055, "hse06_gap_between_levels_at_gamma_ev": 5.206, "failures": [], "structure_from_the_learned_potential": {"cubic_cell_side_angstrom": 11.153, "positions_angstrom": {"Hf": [[3.757, 1.657, 8.275], [0.761, 8.869, 7.654], [7.104, 4.999, 0.402], [3.993, 8.786, 1.59], [0.937, 7.562, 2.285], [6.407, 10.016, 9.412]], "La": [[6.629, 6.352, 7.266], [5.33, 3.727, 5.252], [9.956, 2.767, 2.963], [2.978, 6.832, 5.105], [8.301, 1.301, 0.307], [9.488, 7.662, 9.434], [0.995, 1.073, 10.894], [8.725, 8.862, 1.606], [9.37, 0.018, 5.942], [6.442, 0.134, 3.279]], "O": [[10.79, 4.208, 9.114], [10.178, 6.742, 2.419], [2.805, 7.906, 3.061], [3.855, 3.691, 1.778], [2.078, 8.802, 0.68], [4.604, 7.448, 0.268], [2.877, 0.94, 6.664], [7.359, 8.105, 6.18], [6.17, 0.769, 10.24], [0.528, 10.798, 6.671], [3.511, 1.034, 10.212], [6.771, 0.367, 5.605], [3.874, 10.595, 2.683], [7.506, 4.579, 5.878], [3.769, 6.276, 9.228], [0.977, 7.704, 9.339], [4.838, 1.27, 1.323], [8.693, 5.73, 8.395], [9.982, 9.052, 7.669], [2.526, 9.297, 6.592], [0.898, 10.115, 9.732], [7.677, 7.236, 3.626], [8.115, 1.66, 2.478], [8.034, 9.277, 10.207], [8.606, 6.524, 0.339], [5.675, 2.599, 3.33], [6.212, 5.876, 9.952], [0.048, 9.226, 3.014], [3.115, 4.399, 4.259], [5.37, 6.222, 4.538], [8.433, 9.648, 4.241], [5.03, 10.982, 7.952], [0.701, 7.088, 6.579], [8.615, 4.543, 1.904], [4.101, 3.589, 8.688], [10.772, 4.948, 0.586], [0.825, 6.425, 4.175], [8.982, 3.281, 7.618], [1.838, 6.075, 1.22], [9.715, 7.519, 5.186], [2.093, 10.82, 4.523], [5.535, 8.314, 2.812], [10.851, 8.229, 0.319], [2.866, 1.915, 3.437], [4.783, 10.048, 11.123], [1.59, 2.263, 8.76], [1.71, 3.899, 10.683], [9.201, 2.527, 5.223], [1.93, 4.838, 8.104], [1.332, 3.692, 2.196], [4.269, 5.447, 6.836], [10.466, 2.147, 0.597], [5.549, 2.092, 7.129], [7.507, 0.006, 8.006], [10.189, 4.97, 5.706], [5.635, 8.147, 8.962], [8.332, 3.826, 10.213], [10.138, 10.793, 1.268], [10.522, 0.54, 3.831], [6.179, 5.845, 1.977], [1.381, 0.242, 2.11], [6.281, 3.229, 0.717], [7.28, 10.5, 1.418]], "Si": [[6.242, 0.592, 7.106], [8.97, 3.866, 6.082], [10.888, 6.449, 5.409], [0.999, 8.74, 10.616], [9.594, 5.708, 1.373], [8.27, 8.152, 4.856], [11.033, 10.772, 2.615], [3.541, 5.022, 8.238], [2.633, 0.328, 3.182], [1.189, 3.793, 9.105], [5.202, 2.795, 1.803], [2.071, 10.812, 6.126], [4.796, 0.512, 11.054], [9.173, 4.247, 8.915], [1.186, 4.689, 0.848], [5.018, 6.992, 9.972], [6.122, 6.847, 3.237], [2.771, 3.494, 2.989]]}}, "structure_relaxed_by_dft": {"cubic_cell_side_angstrom": 11.123, "positions_angstrom": {"Hf": [[3.743, 1.648, 8.267], [0.787, 8.865, 7.638], [7.067, 4.976, 0.398], [3.993, 8.756, 1.604], [0.931, 7.53, 2.277], [6.363, 9.981, 9.399]], "La": [[6.603, 6.36, 7.235], [5.312, 3.704, 5.258], [9.939, 2.767, 2.948], [2.976, 6.813, 5.094], [8.254, 1.301, 0.299], [9.467, 7.65, 9.397], [0.957, 1.06, 10.843], [8.7, 8.835, 1.592], [9.363, 0.038, 5.929], [6.437, 0.114, 3.288]], "O": [[10.745, 4.185, 9.094], [10.14, 6.726, 2.419], [2.801, 7.89, 3.062], [3.85, 3.709, 1.782], [2.095, 8.774, 0.666], [4.635, 7.419, 0.298], [2.906, 0.967, 6.612], [7.347, 8.12, 6.161], [6.116, 0.784, 10.198], [0.546, 10.792, 6.657], [3.459, 0.997, 10.188], [6.794, 0.431, 5.608], [3.889, 10.564, 2.691], [7.486, 4.566, 5.854], [3.71, 6.254, 9.253], [0.972, 7.655, 9.3], [4.789, 1.273, 1.325], [8.656, 5.713, 8.369], [9.975, 9.041, 7.629], [2.551, 9.298, 6.584], [0.898, 10.064, 9.686], [7.679, 7.186, 3.63], [8.092, 1.645, 2.472], [8.009, 9.247, 10.17], [8.561, 6.512, 0.334], [5.645, 2.576, 3.343], [6.18, 5.837, 9.91], [0.045, 9.197, 2.994], [3.092, 4.395, 4.266], [5.363, 6.214, 4.563], [8.406, 9.633, 4.199], [5.028, 10.94, 7.918], [0.732, 7.086, 6.548], [8.586, 4.523, 1.895], [4.066, 3.574, 8.703], [10.739, 4.953, 0.568], [0.824, 6.387, 4.145], [8.944, 3.257, 7.596], [1.848, 6.065, 1.198], [9.716, 7.529, 5.167], [2.072, 10.791, 4.495], [5.547, 8.29, 2.818], [10.834, 8.184, 0.322], [2.852, 1.917, 3.423], [4.77, 10.01, 11.099], [1.568, 2.234, 8.714], [1.706, 3.88, 10.637], [9.207, 2.524, 5.205], [1.908, 4.816, 8.057], [1.32, 3.688, 2.182], [4.267, 5.441, 6.852], [10.425, 2.156, 0.597], [5.548, 2.108, 7.161], [7.512, 0.02, 8.017], [10.165, 4.972, 5.708], [5.588, 8.12, 8.938], [8.288, 3.803, 10.19], [10.116, 10.765, 1.237], [10.516, 0.548, 3.805], [6.152, 5.801, 1.991], [1.393, 0.233, 2.074], [6.277, 3.196, 0.732], [7.232, 10.473, 1.388]], "Si": [[6.254, 0.614, 7.116], [8.952, 3.861, 6.065], [10.876, 6.442, 5.394], [1.012, 8.689, 10.58], [9.557, 5.697, 1.366], [8.262, 8.138, 4.835], [11.015, 10.744, 2.588], [3.516, 5.01, 8.243], [2.636, 0.329, 3.162], [1.172, 3.77, 9.061], [5.181, 2.785, 1.812], [2.085, 10.804, 6.098], [4.757, 0.506, 11.033], [9.132, 4.228, 8.891], [1.183, 4.681, 0.826], [4.99, 6.96, 9.956], [6.117, 6.815, 3.244], [2.756, 3.496, 2.985]]}}, "run_times": ["melt and quench on the learned potential PET-MAD-S 1.6 (with VASP's single points, to correct its pressure), 6 runs (97 to 102 atoms): 6,367 to 8,955 s each on 4 vCPUs (AMD EPYC, Intel Xeon).", "r²SCAN+rVV10 relaxation in VASP, 6 runs (97 to 102 atoms): 442 to 1,055 s each on 16 vCPUs (AMD EPYC, Intel Xeon).", "r²SCAN response to a field in VASP, 4 runs (97 atoms): 1,125 to 2,959 s each on 16 vCPUs (AMD EPYC, Intel Xeon).", "r²SCAN response to a field in VASP (again, by damped steps, as the Born charges had missed their sum rule) (97 atoms): 1,361 s on 16 vCPUs (Intel Xeon).", "r²SCAN+rVV10 force constants in VASP, 4 runs (97 atoms): 776 to 2,287 s each on 16 vCPUs (AMD EPYC, Intel Xeon).", "r²SCAN+rVV10 elastic constants in VASP, 6 runs (97 to 102 atoms): 1,047 to 1,585 s each on 16 vCPUs (AMD EPYC, Intel Xeon).", "HSE06 levels in VASP, 4 runs (97 atoms): 231 to 319 s each on 16 vCPUs (AMD EPYC, Intel Xeon).", "r²SCAN optical spectrum in VASP, 4 runs (97 atoms): 721 to 1,310 s each on 16 vCPUs (AMD EPYC, Intel Xeon)."]}